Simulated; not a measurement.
{"formula": "CsPmCdSe3", "space_group": "Cmcm", "property": "orbital make-up of the electronic states", "method": {"name": "r²SCAN+rVV10, with Löwdin's projections of the states", "program": "our DFT code", "known_error": "In our tests on 61 crystals, our DFT code and VASP agreed within 0.05 eV on a centre and 1 point on a share nine times in ten, but another choice of orbitals often changes a share by 10 to 60% of itself, and typically moves a centre by 0.1 eV, or by 0.3 for an early metal's d and 0.7 for a metal's p."}, "notes": ["Our DFT code projects the states on free atoms' orbitals, made orthogonal by Löwdin's method, and our own script averages over energy, so counts and shares are approximate.", "A shell's centre is the mean energy of the middle 80% of its filled states, over all its element's atoms, and its marks are the means around their 10% and 90% points. Its count includes its share of the bonds, so a formally empty shell has one too.", "In our tests against measurement (in arXiv:1505.05245 and arXiv:2007.11150), r²SCAN put the d states of Zn and Cd 1.6 to 3.2 eV too high.", "Energies are from the valence-band top, and states are counted down to −17 eV. A shell may have gaps between its marks, so its centre is a mean and needn't be a level. Weight in a distant band can pull a mark far out, and the centre too.", "The shares of the highest filled and the lowest empty state are means over any states that are degenerate with them. Those within 0.3 eV can differ, since a flatter band nearby can outweigh that state.", "The rest of the states lies in shells that aren't named, such as most elements' outer s, or in no orbital, as between the atoms. At the lowest empty state it is so large that the named shells are a poor description. Most metals' empty p shells aren't projected on, so their neighbours' counts and shares take in part of that weight.", "The empty d shell of Cs isn't projected on, so the other atoms' shares take in part of that weight.", "The d shell of Pm is wide enough to take in part of the neighbours' states, so its weight in the filled states can be too high.", "These states are calculated without spin–orbit coupling, which would split Cs 5p and Se 4p.", "The remaining notes are on the crystal's structure and ground state.", "Pm is calculated as trivalent, with its 4f electrons held in the core, so their moment and levels are left out. Its PAW file is pslibrary's, regenerated with an added f projector that was set by agreement with VASP.", "The gap in r²SCAN+rVV10 is usually too narrow, but the 4f levels that are left out, above all Pr's and Tb's, can really lie inside a wide gap, and make the real one narrower still."], "structure": {"cell": {"a": 4.326, "b": 15.783, "c": 11.281}, "sites": [["Cs", "4c", 0, 0.2573, 0.25], ["Pm", "4a", 0, 0, 0], ["Cd", "4c", 0, 0.5416, 0.25], ["Se", "4c", 0, 0.9397, 0.25], ["Se", "8f", 0, 0.3765, 0.5497]], "relaxed_in": "r²SCAN+rVV10", "starting_structure": "a guess, made by putting other elements into another crystal's structure, and relaxing or resizing it with learned potentials"}, "values": {"filled_shells": {"Cs 5p": {"electrons_per_atom": 6.0, "centre_eV": -7.82, "lower_mark_eV": -8.2, "upper_mark_eV": -7.6}, "Pm 5d": {"electrons_per_atom": 1.9, "centre_eV": null, "lower_mark_eV": null, "upper_mark_eV": -1.1}, "Cd 4d": {"electrons_per_atom": 10.0, "centre_eV": -8.02, "lower_mark_eV": -8.2, "upper_mark_eV": -7.8}, "Se 4p": {"electrons_per_atom": 4.9, "centre_eV": -1.52, "lower_mark_eV": -3.2, "upper_mark_eV": -0.5}}, "shares_within_0.3_eV_of_the_valence_band_top_percent": {"Se 4p": 95, "Pm 5d": 1, "Cd 4d": 1, "the rest": 3}, "shares_within_0.3_eV_of_the_conduction_band_bottom_percent": {"Pm 5d": 68, "Se 4p": 9, "the rest": 22}, "shares_of_the_highest_filled_state_percent": {"Se 4p": 97, "Cd 4d": 2, "the rest": 2}, "shares_of_the_lowest_empty_state_percent": {"Pm 5d": 16, "Se 4p": 14, "the rest": 70}}, "ground_state": {"method": "r²SCAN+rVV10", "program": "our DFT code", "energy_above_hull_meV_per_atom": 0, "magnetic_order_without_4f_moments": "none"}, "notes_on_the_results": {"notes": ["Part of Pm 5d lies far down, among the s bands, which pull its lower mark down to −10.3 eV, and can pull its centre too, which comes out at −2.64 eV, so neither is given as a value.", "The highest energy at which Cs 5p holds most of the states is −7.56 eV, and the next band begins 3.00 eV above that."]}, "run_times": {"this_property": ["Our DFT code, r²SCAN+rVV10 single point with density of states (12 atoms, 108 k-points, 845-point k-mesh for the density of states): 64 s on 16 vCPUs (Intel Xeon)."]}}